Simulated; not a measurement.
{"formula": "AuAsAt", "space_group": "P-1", "property": "refractive index and optical absorption", "method": {"name": "r²SCAN with spin–orbit coupling, by independent particles, with the shift that would give HSE06's gap without the coupling, and without excitons, local fields or phonons", "program": "dft", "known_error": "In our tests it missed 15 measured gaps of compounds of Tl, Pb or Bi by 0.4 eV on average, mostly too low, and eight refractive indices were 4% too high."}, "notes": ["Each transition is smeared by 0.1 eV, which limits how well an onset is placed.", "Local fields would lower the index and the absorption most for light polarised perpendicular to its layers. In our tests on four layered semiconductors, that index less the one within the layers was 0.2 to 0.6 too high, so a large birefringence may be half the real one, and a small one many times too small or of the wrong sign.", "The remaining notes are on the crystal's structure and ground state.", "Nearly all the compounds of At from which the hull is built are copies of like elements' compounds, so a missing competing phase is likelier than usual.", "Spin–orbit coupling, left out unless a result names it, is strong in At. In our r²SCAN tests it raised four astatides' formation energies by 0.2 eV per At atom, lowered KAtF₄'s by as much, and narrowed the astatides' gaps by up to 0.9 eV.", "With spin–orbit coupling a gap in r²SCAN+rVV10 is usually too narrow, so it needn't be nearer the real one than the gap without."], "caution": "The crystal's structure or ground state is in some doubt; see the notes after the results.", "values": {"refractive_index_at_long_wavelengths": 3.73, "electronic_permittivity": 13.9, "refractive_index_at_589_nm": 3.4, "refractive_index_at_589_nm_by_polarisation": {"at 29° from b": 2.95, "at 46° from c": 3.23, "at 29° from a": 3.99}, "birefringence_at_long_wavelengths": 0.935, "birefringence_at_589_nm": 1.036, "abbe_number": null, "onset_of_direct_absorption_at_1_per_μm_eV": 1.06, "onset_above_band_gap_eV": 0.35, "onset_of_direct_absorption_at_10_per_μm_eV": 1.39, "direct_absorption_at_589_nm_per_μm": 42, "efficiency_of_an_ideal_solar_cell_0.5_μm_thick_by_direct_absorption_percent": 17.6}, "structure": {"cell": {"a": 4.24, "b": 4.671, "c": 9.948, "alpha": 79.8, "beta": 80.67, "gamma": 76.9}, "sites": [["Au", "2i", 0.1168, 0.3145, 0.3259], ["As", "2i", 0.2613, 0.6638, 0.4549], ["At", "2i", 0.2891, 0.813, 0.848]], "relaxed_in": "r²SCAN+rVV10", "starting_structure": "a guess, made by putting other elements into another crystal's structure, with its cell estimated from like compounds, by learned potentials and a fit to DFT's volumes"}, "ground_state": {"method": "r²SCAN+rVV10", "program": "dft", "energy_above_hull_meV_per_atom": 42, "magnetic_order": "none"}, "notes_on_the_results": {"notes": ["Every transition is moved up by 0.31 eV, which without the coupling would make the least direct gap 1.17 eV, as in HSE06. The coupling narrows r²SCAN's least direct gap by 0.13 eV, to 0.72 eV, which the shift makes 1.04 eV. It narrows r²SCAN's band gap by 0.13 eV, and the same change turns the 0.84 eV in HSE06 into 0.71 eV.", "Some polarisation reaches 1 per μm at 1.04 eV, and at 1.21 eV all of them do, a spread of 0.17 eV. The first polarisation lies at 37° from b and the last at 42° from a, 81° apart.", "Up to 8 eV, the mean ε₂, smoothed by 0.1 eV, has a peak of 17 at 1.8 eV.", "Light of 589 nm lies above the direct gap, so the index there is the real part of a complex one, which we haven't tested and which can change fast with the wavelength. The mean index doesn't rise from 656 nm to 486, where it is 3.94 and 3.09, so it has no Abbe number.", "Sunlight (AM1.5G) offers 60.1 mA/cm² above the band gap of 0.71 eV, of which a film 500 nm thick on a mirror, with no reflection at its front, absorbs 44.9 by direct transitions. With only the radiative loss of a perfect absorber with that gap, a film's efficiency would be 17.6%. With so indirect a gap a real film also absorbs with a phonon's help, as silicon does, and could be far more efficient.", "Without the coupling, by the same functional and shift, absorption would reach 1 per μm at 1.20 eV, which is 0.36 eV above its band gap of 0.84 eV; the spread between polarisations would be 0.33 eV; at 589 nm the absorption would be 28 per μm and the index 4.52; a film's efficiency would be 20.1%.", "The remaining notes are on the crystal's structure and ground state.", "At its size, the gap in r²SCAN+rVV10 is typically 20 to 40% too narrow, by our tests, and can be under half the real one."]}, "run_times": {"this_property": ["r²SCAN single point, 2 runs (6 atoms): 19 s (50 k-points) and 69 s (224 k-points) on 4 vCPUs (Intel Xeon).", "r²SCAN single point with band energies (6 atoms, 160 k-points, bands at 370 k-points): 38 s on 16 vCPUs (Intel Xeon).", "r²SCAN single point with band energies, 3 runs (6 atoms, 160 k-points): from 58 s (bands at 15 k-points) to 75 s (bands at 67 k-points) on 4 vCPUs (Intel Xeon), summing to 3.3 min.", "HSE06 single point with band energies (6 atoms, 96 k-points, bands at 10 k-points): 37 s on 16 vCPUs (AMD EPYC).", "r²SCAN+SOC single point with band energies (6 atoms, 96 k-points, with a search for the band edges over many further k-points): 9.2 min on 16 vCPUs (Intel Xeon).", "r²SCAN+SOC ground state and band symmetries (6 atoms, 144 k-points): 94 s on 16 vCPUs (Intel Xeon).", "r²SCAN+SOC single point with independent-particle optics (6 atoms, 168 k-points, 1,344-point k-mesh for the optics, 68 empty bands): 63 min on 16 vCPUs (Intel Xeon).", "r²SCAN single point with independent-particle optics (6 atoms, 168 k-points, 1,344-point k-mesh for the optics, 34 empty bands): 95 s on 16 vCPUs (AMD EPYC).", "r²SCAN single point with independent-particle optics (6 atoms, 210 k-points, 34 empty bands, k·p interpolation between the k-points): 64 min on 4 vCPUs (Intel Xeon).", "Together these used 25 vCPU-hours."]}}